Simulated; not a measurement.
{"formula": "Rb3Cu2HgCl9", "space_group": "P-3m1", "property": "altermagnetism and spin splitting", "method": {"name": "r²SCAN+U+rVV10 (U = 3 eV on Cu)", "program": "dft", "known_error": "Its classing of a given order agreed with a second analysis for all 137 antiferromagnets in our tests, so it is as sure as the calculated order and structure."}, "notes": ["These values belong to the calculated collinear order, which may well not be the real one, and another order would have others.", "The values leave out spin–orbit coupling.", "The remaining notes are on the crystal's structure and ground state.", "r²SCAN+U+rVV10 can choose the wrong magnetic order, or give one to a crystal that really has none."], "caution": "The crystal's structure or ground state is in some doubt; see the notes after the results.", "structure": {"cell": {"a": 7.004, "c": 8.61}, "sites": [["Rb", "1a", 0, 0, 0], ["Rb", "2d", "1/3", "2/3", 0.3298], ["Cu", "2d", "1/3", "2/3", 0.8462], ["Hg", "1b", 0, 0, 0.5], ["Cl", "3e", 0.5, 0, 0], ["Cl", "6i", 0.1735, 0.8265, 0.6783]], "relaxed_in": "r²SCAN+U+rVV10 (U = 3 eV on Cu)", "starting_structure": "a calculated one from the Alexandria database"}, "values": {"is_altermagnet": false, "largest_spin_moment_within_a_sphere_μB": 0.38}, "ground_state": {"method": "r²SCAN+U+rVV10", "program": "dft", "energy_above_hull_meV_per_atom": 39, "magnetic_order": "antiferromagnetic"}, "notes_on_the_results": {"notes": ["In the calculated order, spins are opposed in 1/3 of the Cu–Cu pairs at 4.83 Å and in 2/3 at 7.00 Å. The real crystal's pattern can be another.", "It isn't an altermagnet, since a translation takes one spin's atoms to the other's, which makes the two spins' bands the same at every k-point. None of the orders that were searched is one.", "The remaining notes are on the crystal's structure and ground state.", "In its magnetic order, a distortion strains the crystal by up to 1.1% and shifts atoms by up to 0.09 Å, which is averaged out in the structure that is given.", "The ground state's Fermi level lies about 0.7 eV below a gap of about 0.9 eV, with 4 holes between them for every 30 atoms.", "The crystal comes out as a metal with its U, which suits insulators: a U favours moments, and an order of charges or orbitals that would open a gap can be missed."]}}